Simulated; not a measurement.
{"formula": "NH4CrF4", "space_group": "P4_2/mbc", "property": "electric field gradients and quadrupole couplings", "method": {"name": "r²SCAN+U+rVV10 (U = 1 eV on Cr)", "program": "dft", "known_error": "In our tests on 74 crystals, none a known magnet or with a U, 83 quadrupole couplings lay typically 10% from the measured ones, but small ones can be far off, and in four salts with nearly degenerate d orbitals Fe's Mössbauer splittings were mostly 1.6 to 3 times too large."}, "notes": ["The gradients are for atoms at rest. Vzz is the tensor's principal value of largest size. A coupling is the size of eQVzz/h, for the isotope's tabulated quadrupole moment Q (Stone, IAEA, INDC(NDS)-0833, 2021). A site's number counts its element's sites in the structure's order.", "The gradients are those of the magnetic state, whose order, uneven filling of the orbitals or slight distortion can give a site a gradient or an asymmetry that the structure's symmetry forbids. Where it makes a site's atoms differ, the largest is given. An NQR line leaves out the hyperfine field of that order, which would split it.", "Our tests had no ²H, and no ¹⁴N in a molecule. Where water or a CH₃, NH₃ or NH₄ group turns, a measured coupling is an average, and can be far smaller.", "The remaining notes are on the crystal's structure and ground state.", "In our tests on five chlorides and bromides, the gap in r²SCAN with a U was up to 1.5 eV too narrow. We have tested no fluoride, whose gap may be several eV too narrow.", "r²SCAN+U+rVV10 can choose the wrong magnetic order, or give one to a crystal that really has none."], "values": {"sites": {"N": {"Vzz_1e21_V_per_m2": -0.024, "asymmetry": 0.0, "Vzz_axis": "along c", "isotope": "14N", "quadrupole_coupling_size_MHz": 0.012, "highest_NQR_line_MHz": 0.009}, "H": {"Vzz_1e21_V_per_m2": 2.86, "asymmetry": 0.02, "isotope": "2H", "quadrupole_coupling_size_MHz": 0.198, "highest_NQR_line_MHz": 0.149}, "Cr": {"Vzz_1e21_V_per_m2": -4.18, "asymmetry": 0.03, "isotope": "53Cr", "quadrupole_coupling_size_MHz": 15.2, "highest_NQR_line_MHz": 7.58}, "F1": {"Vzz_1e21_V_per_m2": 6.87, "asymmetry": 0.52}, "F2": {"Vzz_1e21_V_per_m2": 12.4, "asymmetry": 0.12}}}, "structure": {"cell": {"a": 5.187, "c": 12.849}, "sites": [["N", "4b", 0, 0, 0.25], ["H", "16i", 0.0017, 0.1634, 0.2045], ["Cr", "4c", 0, 0.5, 0], ["F", "8f", 0, 0.5, 0.1468], ["F", "8h", 0.1788, 0.179, 0]], "relaxed_in": "r²SCAN+U+rVV10 (U = 1 eV on Cr)", "starting_structure": "a guess, made by putting other elements into another crystal's structure, and relaxing or resizing it with learned potentials"}, "ground_state": {"method": "r²SCAN+U+rVV10", "program": "dft", "energy_above_hull_meV_per_atom": 0, "magnetic_order": "antiferromagnetic"}, "notes_on_the_results": {"notes": ["By Löwdin's projections, N's p orbital along the axis of Vzz holds 1.41 electrons, and the two across it 1.41 each on average. These counts move charge from anions to cations, so they compare only between sites with like neighbours, and to about 0.03 electron. In our tests an imbalance of under 0.2 electron followed the gradient poorly."]}, "run_times": {"this_property": ["r²SCAN+U+rVV10 single point with electric field gradients (40 atoms, 100 k-points, spin-polarised): 29 s on 16 vCPUs (Intel Xeon).", "r²SCAN+U+rVV10 single point (40 atoms, 100 k-points, spin-polarised): 32 s on 16 vCPUs (Intel Xeon).", "Together these used 16 vCPU-minutes."]}}